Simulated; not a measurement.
{"material": "amorphous SiO₂/largely crystalline HfO₂ with an oxide layer of 50% Pa and 50% Ti, at 3.6×10¹⁴ cations/cm²", "family": "thinner and thicker dipole layers between amorphous silica and largely crystalline hafnia", "design": {"dopant": "Pa", "codopant": "Ti", "share": 50, "cations": 4}, "added_cations_1e14_per_cm2": {"Pa": 1.81, "Ti": 1.81}, "method": "Learned potentials made this structure. NEP89 quenched the two films, and PET-MAD relaxed them, and then, with every mass set to 25 u, melted the middle of the stack at 5000 K, held it at 3200 K for 4.5 ps, cooled it to 1400 K in 9 ps and then to 100 K, and relaxed it. r²SCAN at 500 eV (PAW, Γ point, dipole correction) then relaxed it for up to 12 steps, towards 0.12 eV/Å. Atoms tagged 0 stayed where the potentials put them, and those tagged 2 moved as one body. The undoped stacks' and crystalline oxides' values were calculated beforehand in the DFT code, with the same PAW files. A threshold shift is the vacuum step of a blank, which is the same stack with a layer of HfO₂, less this stack's. The blank's layer has as many cations as this one. What HSE06 adds to the blank is taken from a blank with eight. No cell was tested for whether bonds still join the silica to the hafnia.", "check_against_measurements": "At this dose the method failed its check. With La, Al and Y, mean shifts from the blank were 0.165 V off, where predicting no shift gives 0.166, though the three came out in the measured order. From the stack with no layer, which wasn't the check's zero, they were 0.05 V off. The measured values were interpolated or scaled from other doses, and the other elements and quantities are unchecked at this one. No measured shift was compared for Pa. Measured with Ti alone, in other stacks: about +0.25 V for 1 nm of its oxide (Maeng et al., Applied Physics Letters 96, 082905, 2010).", "limits": "There is no silicon channel, gate metal or fixed charge, and the layer was put at the interface by hand. The potentials have no explicit long-range electrostatics. PET-MAD's energies favour large dipoles more than r²SCAN's do, so it probably exaggerates differences between layers. The slab's free faces can set its gap. The melt's height is fixed by an assumed volume for each oxide, which the added thickness mostly repeats.", "note": "This is one small glass. Its step scatters from glass to glass by 0.6 to 1.2 V, depending on the layer, so only the mean of many is a prediction. A state's shares are as the DFT code divides it among the atoms, and another division would give other shares.", "zero_of_the_shifts": "The blank only adds HfO₂ to HfO₂, which should shift nothing, yet its vacuum step lies 0.21 ± 0.05 V from that of the stack with no layer, for an unknown cause. So the zero of these shifts is unsure by about that much, and those from the blank were mostly more negative than the measured ones. This layer's mean shift is negative from the blank and positive from the stack with no layer, so the calculation doesn't show which way it moves a threshold.", "threshold_shift_of_all_cells_V": {"mean": -0.113, "standard_error": 0.058, "cells": 128, "mean_from_the_stack_with_no_layer": 0.1}, "r2SCAN": {"vacuum_step_hafnia_less_silica_eV": -0.986, "slab_gap_eV": 2.614, "highest_filled_state_shares": {"O": 0.91, "Si": 0.0, "Hf": 0.05, "Pa": 0.04, "Ti": 0.0}, "lowest_empty_state_shares": {"O": 0.17, "Si": 0.02, "Hf": 0.01, "Pa": 0.06, "Ti": 0.75}, "threshold_shift_V": -0.202, "largest_force_left_eV_per_angstrom": 0.106, "dopants": {"Pa": {"effective_coordination_number": 5.25, "oxygen_bond_angstrom": 2.177, "share_of_its_oxygens_on_Si": 0.36, "share_of_its_oxygens_on_Hf": 0.73}, "Ti": {"effective_coordination_number": 4.19, "oxygen_bond_angstrom": 1.875, "share_of_its_oxygens_on_Si": 0.78, "share_of_its_oxygens_on_Hf": 0.56}}, "Si_O_Si_bridges": 40, "oxygens_on_one_Si": 17, "O_O_bonds": 0}, "structure_from_the_learned_potentials": {"cell_angstrom": [10.5, 10.5, 28.0], "elements": "O O O O O O Si O O O O O Si Si O O Si O O Si O O Si Si O O O Si O Si Si O O O O O Si O O O Si O O Si Si Si O Si Si Si Si Si O O Si Si O O O O O Si O O Si O O O O O O O Hf O Hf Hf O Hf Hf Hf O Hf O O O O O O O Hf Hf O Hf Hf O O O O Hf O O O Hf O O O O Hf O O O O O Hf O O O Hf Hf Hf O Hf O O O Hf Hf O O O O O O O O O O Hf Hf O O O Hf O O O O Pa O O Ti O O O Ti Pa O", "tags": "1101110100001111010000111111010101100110101000101111100111111001100000012111212122221221212121112122112121121112211121111222212211221222212111221111111111111", "positions_angstrom": [[8.094, 1.87, 12.189], [1.309, 4.191, 15.838], [5.738, 10.232, 6.282], [5.807, 8.292, 10.56], [8.592, 4.933, 15.754], [4.846, 2.974, 8.684], [6.43, 6.566, 7.511], [2.305, 6.464, 12.069], [1.25, 0.537, 7.396], [0.655, 1.933, 5.275], [3.642, 8.702, 6.721], [6.142, 5.999, 9.032], [7.468, 3.349, 12.149], [5.173, 6.902, 9.983], [10.042, 1.411, 9.115], [8.26, 9.671, 10.901], [0.728, 7.141, 7.912], [2.335, 1.919, 9.374], [9.621, 7.134, 5.365], [8.644, 1.46, 8.25], [10.139, 5.967, 7.669], [3.02, 0.403, 5.603], [3.898, 6.152, 12.538], [9.449, 9.228, 15.648], [8.667, 4.503, 11.899], [1.755, 3.05, 13.785], [10.279, 6.841, 11.737], [1.774, 8.294, 15.137], [0.461, 9.756, 5.17], [7.249, 8.482, 11.278], [0.999, 1.764, 8.432], [4.652, 5.902, 11.132], [2.16, 6.698, 7.259], [1.057, 7.163, 9.518], [6.324, 3.52, 11.034], [4.944, 6.432, 6.796], [1.363, 0.512, 5.779], [7.517, 2.341, 9.084], [0.206, 8.582, 14.864], [7.773, 0.113, 8.024], [3.944, 1.641, 9.144], [8.379, 9.39, 5.853], [8.418, 7.979, 15.902], [7.14, 9.61, 6.91], [4.124, 10.233, 6.66], [3.674, 7.267, 7.431], [2.604, 0.696, 12.655], [10.28, 2.947, 6.26], [1.205, 7.321, 11.125], [8.83, 6.177, 12.052], [1.648, 9.85, 12.623], [6.056, 2.558, 9.758], [8.652, 10.264, 14.703], [0.056, 8.493, 7.316], [9.87, 8.713, 5.863], [2.698, 1.706, 13.915], [2.37, 8.933, 13.772], [1.642, 8.878, 11.316], [7.01, 3.703, 13.695], [8.201, 6.322, 13.549], [1.669, 1.191, 15.163], [9.252, 5.818, 6.313], [8.962, 2.128, 6.798], [7.85, 6.976, 11.057], [0.726, 2.651, 15.345], [9.746, 4.379, 5.669], [3.961, 7.389, 9.026], [6.796, 8.162, 7.574], [7.65, 5.815, 6.718], [4.055, 0.388, 8.153], [0.745, 3.134, 7.576], [0.134, 10.401, 12.7], [5.135, 6.686, 21.3], [7.082, 10.17, 17.374], [5.276, 3.636, 15.161], [8.577, 6.19, 17.304], [5.134, 2.802, 22.773], [6.918, 8.61, 18.782], [3.384, 4.098, 22.403], [1.521, 0.355, 17.321], [1.635, 2.802, 22.776], [6.886, 9.349, 22.401], [10.385, 0.319, 21.015], [6.884, 2.848, 20.819], [8.646, 9.517, 19.219], [5.137, 8.054, 22.771], [5.134, 10.494, 22.825], [1.609, 1.634, 19.106], [3.383, 2.847, 20.818], [1.426, 5.742, 17.412], [3.385, 9.348, 22.401], [1.623, 9.496, 18.843], [6.882, 4.098, 22.403], [0.008, 3.037, 18.713], [5.426, 9.17, 15.362], [10.171, 9.862, 17.002], [3.385, 0.32, 21.011], [7.19, 4.783, 17.99], [8.633, 6.684, 21.301], [10.388, 8.098, 20.815], [4.869, 9.393, 18.403], [8.651, 2.21, 19.035], [10.385, 9.346, 22.402], [1.934, 6.65, 15.248], [3.386, 5.57, 21.014], [5.729, 5.599, 15.544], [5.249, 1.61, 19.045], [1.634, 6.684, 21.299], [0.108, 5.146, 13.638], [10.04, 4.805, 18.003], [3.657, 4.886, 13.545], [8.635, 8.053, 22.772], [8.634, 10.495, 22.83], [6.803, 2.964, 18.658], [5.028, 4.156, 19.064], [4.802, 7.218, 13.343], [10.386, 2.846, 20.821], [8.694, 0.057, 12.701], [10.27, 8.515, 18.789], [3.498, 2.909, 18.583], [10.454, 7.158, 17.236], [5.136, 1.435, 21.3], [3.386, 8.097, 20.816], [1.634, 5.244, 22.826], [5.134, 5.244, 22.828], [5.234, 5.66, 17.671], [1.635, 1.434, 21.303], [8.636, 2.803, 22.776], [4.082, 3.966, 16.745], [6.652, 7.214, 17.301], [8.631, 5.244, 22.829], [6.883, 5.57, 21.013], [1.573, 6.912, 19.192], [6.888, 8.099, 20.815], [1.634, 8.052, 22.77], [6.887, 0.322, 21.013], [1.636, 10.493, 22.828], [3.274, 8.131, 18.697], [10.384, 4.098, 22.405], [6.261, 2.452, 16.548], [5.077, 7.001, 19.257], [8.596, 7.029, 19.166], [8.637, 1.435, 21.304], [10.382, 5.57, 21.015], [3.373, 6.564, 17.42], [7.154, 8.886, 12.891], [0.346, 2.106, 16.91], [6.488, 7.576, 14.656], [4.194, 2.046, 14.411], [5.06, 1.33, 10.333], [8.932, 4.365, 14.2], [9.796, 2.773, 14.596], [3.378, 1.261, 17.212], [1.904, 4.15, 18.608], [1.759, 5.04, 14.167], [5.332, 0.346, 16.821], [2.404, 9.069, 16.442]]}, "structure_after_r2SCAN": {"cell_angstrom": [10.5, 10.5, 28.0], "elements": "O O O O O O Si O O O O O Si Si O O Si O O Si O O Si Si O O O Si O Si Si O O O O O Si O O O Si O O Si Si Si O Si Si Si Si Si O O Si Si O O O O O Si O O Si O O O O O O O Hf O Hf Hf O Hf Hf Hf O Hf O O O O O O O Hf Hf O Hf Hf O O O O Hf O O O Hf O O O O Hf O O O O O Hf O O O Hf Hf Hf O Hf O O O Hf Hf O O O O O O O O O O Hf Hf O O O Hf O O O O Pa O O Ti O O O Ti Pa O", "tags": "1101110100001111010000111111010101100110101000101111100111111001100000012111212122221221212121112122112121121112211121111222212211221222212111221111111111111", "positions_angstrom": [[8.03, 2.188, 12.121], [1.108, 4.526, 15.757], [5.738, 10.232, 6.282], [5.749, 8.413, 10.468], [8.275, 5.338, 15.65], [4.843, 2.978, 8.583], [6.43, 6.566, 7.511], [2.265, 6.72, 12.026], [1.25, 0.537, 7.396], [0.655, 1.933, 5.275], [3.642, 8.702, 6.721], [6.142, 5.999, 9.032], [7.375, 3.652, 12.037], [5.194, 6.959, 9.971], [10.042, 1.413, 9.112], [8.083, 10.001, 10.771], [0.728, 7.141, 7.912], [2.343, 1.934, 9.359], [9.621, 7.134, 5.365], [8.644, 1.46, 8.25], [10.139, 5.967, 7.669], [3.02, 0.403, 5.603], [3.831, 6.411, 12.526], [9.275, 9.592, 15.541], [8.566, 4.823, 11.812], [1.57, 3.403, 13.678], [10.246, 7.17, 11.723], [1.586, 8.638, 15.064], [0.461, 9.756, 5.17], [7.173, 8.742, 11.166], [0.999, 1.764, 8.432], [4.672, 6.046, 11.196], [2.16, 6.698, 7.259], [1.051, 7.26, 9.505], [6.277, 3.717, 10.868], [4.944, 6.432, 6.796], [1.363, 0.512, 5.779], [7.519, 2.369, 9.05], [0.023, 8.917, 14.773], [7.773, 0.113, 8.024], [3.952, 1.667, 9.113], [8.379, 9.39, 5.853], [8.227, 8.364, 15.822], [7.14, 9.61, 6.91], [4.124, 10.233, 6.66], [3.674, 7.267, 7.431], [2.42, 1.021, 12.581], [10.28, 2.947, 6.26], [1.176, 7.577, 11.081], [8.787, 6.493, 11.975], [1.523, 10.136, 12.516], [6.049, 2.634, 9.685], [8.51, 10.626, 14.578], [0.056, 8.493, 7.316], [9.87, 8.713, 5.863], [2.48, 2.043, 13.837], [2.218, 9.251, 13.704], [1.611, 9.141, 11.22], [6.832, 4.047, 13.546], [8.081, 6.662, 13.434], [1.423, 1.548, 15.069], [9.252, 5.818, 6.313], [8.962, 2.128, 6.798], [7.88, 7.289, 10.91], [0.494, 3.003, 15.267], [9.746, 4.379, 5.669], [3.961, 7.389, 9.026], [6.796, 8.162, 7.574], [7.65, 5.815, 6.718], [4.055, 0.388, 8.153], [0.745, 3.134, 7.576], [-0.011, 10.626, 12.548], [4.867, 7.106, 21.205], [6.778, 10.641, 17.339], [5.007, 4.039, 15.054], [8.351, 6.55, 17.234], [4.866, 3.222, 22.678], [6.644, 9.001, 18.673], [3.116, 4.518, 22.308], [1.286, 0.743, 17.253], [1.367, 3.222, 22.68], [6.618, 9.769, 22.306], [10.117, 0.739, 20.92], [6.616, 3.268, 20.724], [8.392, 9.884, 19.076], [4.869, 8.474, 22.676], [4.866, 10.914, 22.73], [1.335, 2.022, 19.022], [3.115, 3.267, 20.723], [1.196, 6.113, 17.339], [3.117, 9.768, 22.306], [1.378, 9.884, 18.764], [6.614, 4.518, 22.308], [-0.259, 3.408, 18.623], [5.313, 9.575, 15.23], [9.964, 10.23, 16.896], [3.117, 0.74, 20.916], [6.943, 5.169, 17.919], [8.365, 7.104, 21.206], [10.12, 8.518, 20.72], [4.586, 9.797, 18.262], [8.387, 2.598, 18.958], [10.117, 9.766, 22.307], [1.755, 6.994, 15.161], [3.118, 5.99, 20.919], [5.534, 5.965, 15.446], [4.97, 2.015, 18.955], [1.366, 7.104, 21.204], [-0.069, 5.488, 13.587], [9.79, 5.167, 17.885], [3.569, 5.17, 13.566], [8.367, 8.473, 22.677], [8.366, 10.915, 22.735], [6.541, 3.341, 18.551], [4.771, 4.557, 18.957], [4.676, 7.545, 13.295], [10.118, 3.266, 20.726], [8.556, 0.347, 12.572], [10.026, 8.895, 18.692], [3.246, 3.298, 18.498], [10.228, 7.519, 17.147], [4.868, 1.855, 21.205], [3.118, 8.517, 20.721], [1.366, 5.664, 22.731], [4.866, 5.664, 22.733], [4.997, 6.046, 17.566], [1.366, 1.854, 21.208], [8.368, 3.223, 22.681], [3.834, 4.377, 16.633], [6.407, 7.613, 17.153], [8.363, 5.664, 22.734], [6.615, 5.99, 20.918], [1.315, 7.304, 19.096], [6.62, 8.518, 20.72], [1.366, 8.472, 22.675], [6.619, 0.742, 20.918], [1.368, 10.913, 22.733], [3.023, 8.528, 18.604], [10.116, 4.518, 22.31], [5.983, 2.821, 16.469], [4.858, 7.42, 19.147], [8.326, 7.417, 19.069], [8.369, 1.855, 21.209], [10.114, 5.99, 20.92], [3.128, 6.945, 17.354], [7.075, 9.123, 12.783], [0.098, 2.468, 16.824], [6.337, 7.931, 14.605], [3.969, 2.351, 14.384], [5.068, 1.422, 10.317], [8.704, 4.747, 14.122], [9.574, 3.154, 14.517], [3.115, 1.666, 17.13], [1.64, 4.526, 18.523], [1.581, 5.372, 14.109], [5.05, 0.736, 16.689], [2.196, 9.431, 16.369]]}, "run_times": ["melt and quench of 2 cells with the learned potential PET-MAD, 64 runs (157 atoms): 2,881 to 5,072 s each on 4 vCPUs (AMD EPYC, Intel Xeon).", "r²SCAN relaxation, 128 runs (157 atoms): 194 to 1,286 s each on 16 vCPUs (AMD EPYC, Intel Xeon).", "HSE06 single point, 4 runs (157 atoms): 409 to 692 s each on 16 vCPUs (AMD EPYC)."]}